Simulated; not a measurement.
{"formula": "V5Pt4Ga", "space_group": "P4/mmm", "property": "magnetocrystalline anisotropy and orbital moments", "method": {"name": "r²SCAN with spin–orbit coupling, in the projected form, by second variation, summed by tetrahedra", "program": "dft", "known_error": "On 20 ferromagnetic metals in our tests, given their measured structures and orders, it had the measured easy direction for 16 and the anisotropy constant within a factor of two for 10, but another order can reverse its sign. r²SCAN has no unique form for spins that can tilt. On 60 random magnets with small cells, in the DFT code but with smearing, older PAW data and coarser k-meshes, the spin–orbit part in its multicollinear form, which we trust less, differed from the projected form's by a median of 21%, and had the other sign for 6. In the projected form, second variation came within 10% of self-consistent runs for 56 of the 58 of those that had both."}, "notes": ["In the calculated order, spins are opposed in all of the V1–V1 pairs at 2.71 Å and in all of the V2–V2 pairs at 2.71 Å. An element's sites are numbered as they come in the structure. The real crystal's pattern can be another.", "With so heavy an element, second variation can be a third off a self-consistent result.", "The anisotropy is for 0 K, and includes the dipolar energy. We haven't tested the orbital moments against measurements.", "The remaining notes are on the crystal's structure and ground state.", "r²SCAN can give a metal moments that are too large, or that the real one lacks, and can choose the wrong order.", "r²SCAN's large moments on V made several metals' volumes over 5% too large in our tests."], "structure": {"cell": {"a": 2.711, "c": 19.384}, "sites": [["V", "1a", 0, 0, 0], ["V", "2g", 0, 0, 0.2], ["V", "2g", 0, 0, 0.4001], ["Pt", "2h", 0.5, 0.5, 0.0999], ["Pt", "2h", 0.5, 0.5, 0.2981], ["Ga", "1d", 0.5, 0.5, 0.5]], "relaxed_in": "r²SCAN", "starting_structure": "a calculated one from the Alexandria database"}, "values": {"anisotropy_constant_MJ_per_m3": -1.98, "anisotropy_energy_meV_per_magnetic_atom": -0.35, "easy_plane_at_right_angles_to": "c", "direction_is_clear_of_the_k_point_error": true, "orbital_moments_μB": {"spins along c": {"V1": 0.001, "V2": -0.002, "V3": -0.014}, "spins along a": {"V1": 0.012, "V2": 0.01, "V3": -0.001}}}, "ground_state": {"method": "r²SCAN", "program": "dft", "energy_above_hull_meV_per_atom": 39, "magnetic_order": "antiferromagnetic"}, "notes_on_the_results": {"notes": ["Spin–orbit coupling is added to the collinear state by second variation. In r²SCAN the spin moments within atomic spheres are V1 ±1.12, V2 ±1.09, V3 ±1.61 μB.", "The spins lie in the plane at right angles to c. Along c they cost 0.352 meV per magnetic atom more, so K = −1.98 MJ/m³, to within about 0.06 from the k-points and how they are summed.", "In meV per magnetic atom, the energy along a less that along c is made of −0.387 from spin–orbit coupling in second variation with smearing, +0.023 from removing the smearing and +0.012 from the dipolar fields between the atoms (without a sample's shape). Half the change in each element's spin–orbit energy is V +0.071, Pt −0.465, Ga +0.005. That splits what two elements cause together equally between them, and would add up to the first part if second order were exact.", "Orbital moments are means over a site's atoms, projected on orthogonalised (Löwdin) atomic orbitals, in second variation, and positive where parallel to the atom's spin.", "The dipolar part is summed over the spin density of the run without spin–orbit coupling. It leaves out each atom's field on itself, taking an atom to be all the points that lie nearest to it.", "In its projected form, r²SCAN sees the spin density only along the direction that is being tested, so a tilt of the spins away from that direction has no exchange field.", "The finest k-mesh has 1,352 points. The directions' energies are summed on it by tetrahedra, which have no smearing but converge more slowly with the k-mesh. The density, the spin and orbital moments and the elements' shares have a Gaussian smearing of 0.1 eV. The PAW data and the cutoff, of 627 eV, are the defaults of the DFT code."]}, "run_times": {"this_property": ["r²SCAN single point (20 atoms, 169 k-points, spin-polarised): 2.2 min on 8 vCPUs (Intel Xeon).", "NumPy and SciPy, dipolar sum over the spin density: 28 s on 8 vCPUs (Intel Xeon).", "r²SCAN single point with force-theorem magnetic anisotropy, continued from the converged state, 2 runs (20 atoms, 169 k-points, spin-polarised): 4.4 min and 16 min (1,352-point k-mesh for the non-self-consistent bands) on 8 vCPUs (Intel Xeon).", "Together these used 3.1 vCPU-hours."]}}